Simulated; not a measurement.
{"formula": "Y2W3O12", "space_group": "Pbcn", "property": "Seebeck coefficient against doping and temperature", "of": {"carriers": "holes"}, "method": {"name": "Boltzmann equation at a constant relaxation time, on r²SCAN's bands with spin–orbit coupling", "program": "The DFT code and BoltzTraP2 26.3.1", "known_error": "In our only tests with gaps over 1 eV in r²SCAN, on three oxides and TiCoSb, whose gaps reach 2.2 eV, it fell short of all 14 measured coefficients, typically by a third. Our checks add no k-points between the lines that a note describes, so a value can occasionally be off by several times what they show, above all where many bands cross near an edge, as in a supercell."}, "notes": ["Each mass is that of one parabolic band with as many holes and the same conductivity or Seebeck coefficient.", "The values without an axis are for grains of all orientations side by side.", "While one sign of carrier conducts, the coefficient depends on how the relaxation time changes with energy, and not on its length. The second set of values has scattering in proportion to the density of states, which in doped crystals missed measurements by more, nearly always falling short, and sometimes had the wrong sign.", "The highest power factor is sought among the dopings of 10¹⁷ to 10²¹ per cm³ that give the coefficient the carriers' own sign, and leave the Fermi level within 0.5 eV of the gap.", "Doping only moves the Fermi level in the static crystal's bands, which is crude at 10²¹ per cm³. Phonon drag and polarons are left out, and whether the crystal can be so doped or so heated isn't calculated.", "The remaining notes are on the crystal's structure and ground state.", "A real form can lie above another if it is made at high pressure or temperature. DFT can also misrank two forms, as r²SCAN puts rutile above anatase, and hcp Co above bcc.", "In a wide-gap oxide of Ti, V, Nb, Ta, Mo or W, the gap in r²SCAN is typically 0 to 15% below the measured edge of absorption, by our tests."], "caution": "Some of these results are doubtful; see the notes after them.", "structure": {"cell": {"a": 14.05, "b": 10.05, "c": 10.158}, "sites": [["Y", "8d", 0.1179, 0.2508, 0.032], ["W", "4c", 0, 0.5256, 0.25], ["W", "8d", 0.143, 0.1085, 0.3844], ["O", "8d", 0.0329, 0.1802, 0.431], ["O", "8d", 0.0616, 0.3727, 0.8646], ["O", "8d", 0.0831, 0.4232, 0.1662], ["O", "8d", 0.139, 0.0658, 0.9121], ["O", "8d", 0.1627, 0.1394, 0.2145], ["O", "8d", 0.236, 0.18, 0.4794]], "relaxed_in": "r²SCAN", "starting_structure": "a calculated one from the Materials Project"}, "values": {"net_doping_per_cm3": [1e+18, 1e+19, 1e+20, 1e+21], "seebeck_coefficient_microvolt_per_K": {"300 K": [740, 542, 344, 152], "600 K": [814, 616, 418, 222], "900 K": [855, 656, 458, 261]}, "seebeck_coefficient_with_scattering_by_density_of_states_microvolt_per_K": {"300 K": [684, 486, 289, 105], "600 K": [781, 583, 385, 192], "900 K": [833, 634, 436, 241]}, "seebeck_coefficient_by_axis_microvolt_per_K": {"a": {"300 K": [null, null, null, null], "600 K": [null, null, null, null], "900 K": [null, null, null, null]}, "b": {"300 K": [727, 529, 331, 144], "600 K": [810, 611, 413, 218], "900 K": [849, 650, 452, 255]}, "c": {"300 K": [742, 544, 346, 150], "600 K": [806, 608, 410, 212], "900 K": [843, 644, 446, 248]}}, "conductivity_over_relaxation_time_1e18_per_ohm_m_s": {"300 K": [0.0022, 0.022, 0.21, null], "600 K": [null, null, null, null], "900 K": [null, null, null, null]}, "conductivity_over_relaxation_time_by_axis_1e18_per_ohm_m_s": {"a": {"300 K": [null, null, null, null], "600 K": [null, null, null, null], "900 K": [null, null, null, null]}, "b": {"300 K": [0.0024, 0.024, 0.23, 1.8], "600 K": [0.0012, 0.012, 0.12, 1.0], "900 K": [0.00081, 0.0081, 0.081, 0.76]}, "c": {"300 K": [0.0027, 0.027, 0.27, 2.2], "600 K": [0.0014, 0.014, 0.14, 1.2], "900 K": [0.00094, 0.0094, 0.093, 0.87]}}, "fermi_level_below_the_valence_band_top_eV": {"300 K": [-0.17, -0.11, -0.05, 0.01], "600 K": [-0.4, -0.29, -0.17, -0.04], "900 K": [-0.65, -0.47, -0.29, -0.11]}, "conductivity_mass_in_electron_masses": {"300 K": [13, 13, 13, null], "600 K": [null, null, null, null], "900 K": [null, null, null, null]}, "seebeck_mass_in_electron_masses": {"300 K": [6.7, 6.7, 6.7, 6.2], "600 K": [6.0, 6.0, 6.0, 5.8], "900 K": [5.5, 5.5, 5.5, 5.3]}, "highest_power_factor_over_relaxation_time_1e10_W_per_m_K2_s": {"300 K": null, "600 K": null, "900 K": null}, "doping_at_that_power_factor_per_cm3": {"300 K": null, "600 K": null, "900 K": null}, "seebeck_coefficient_at_that_power_factor_microvolt_per_K": {"300 K": null, "600 K": null, "900 K": null}, "gap_of_these_bands_eV": 5.07}, "ground_state": {"method": "r²SCAN", "program": "dft", "energy_above_hull_meV_per_atom": 17, "magnetic_order": "none"}, "notes_on_the_results": {"notes": ["The holes are so heavy that they may hop rather than move in bands, which the calculation assumes.", "The bands have a gap of 5.07 eV, against a gap of 5.09 eV without spin–orbit coupling.", "The sums count the calculated bands' states within 1.2 eV of the band edges, with BoltzTraP2's limit on the Fermi function's argument (fd._FD_XMAX) set to 60. For the second set, our script finds the mean squared velocity at each energy in bins of 0.005 meV, on up to eight randomly shifted k-meshes.", "BoltzTraP2 interpolated the bands from 84 k-points that symmetry leaves distinct, and misses further points near the edges by about 4 meV. The crystal's lattice planes lie up to 14.1 Å apart, so each k-point near a band edge was put on a line of 12 across the zone, at right angles to those planes. As a check, the sums were repeated with lines of half as many, and with a Fourier series that is smoother from one line to the next, each time with other random shifts. That changes the given tables of Seebeck coefficients and conductivities by 5% or less, with a coefficient's size taken as at least 86 μV/K and at most 500. Any that it changes by over 5%, or doesn't give, is null, as is an axis's coefficient wherever its conductivity is. So is any mass or power factor that rests on one, or itself changes by over 10%, or whose best doping isn't settled.", "The remaining notes are on the crystal's structure and ground state.", "The crystal lies 17 meV per atom above another structure of this formula, one built by analogy in space group C2/c."]}, "run_times": {"this_property": ["r²SCAN+SOC single point with band energies, 2 runs (68 atoms, 8 k-points): 99 s (bands at 12 k-points) and 3.7 min (bands at 51 k-points) on 16 vCPUs.", "r²SCAN+SOC single point with band energies (68 atoms, 8 k-points, bands at 59 k-points): 6.6 min on 16 vCPUs (Intel Xeon).", "BoltzTraP2, band interpolation and Boltzmann transport, 3 runs (68 atoms, 85 bands): from 47 s (48 irreducible k-points) to 52 s (84 irreducible k-points) on 4 vCPUs (AMD EPYC), summing to 2.5 min.", "Together these used 3.3 vCPU-hours."]}}